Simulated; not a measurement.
{"formula": "HfNiSn", "space_group": "F-43m", "property": "doping limits", "method": {"name": "r²SCAN supercells of the charged native defects, at one k-point, corrected for their size, and set against HSE06's band edges", "program": "VASP 6.6.1, with our DFT code for the band edges and the permittivity, and pydefect 0.10.1 for the correction", "known_error": "Where two crystals' limits differed by 0.75 eV or more, the one with the lower value had reached the higher measured carrier density in 26 of 26 p-type pairs, mostly against three oxides, and 36 of 47 n-type ones, and in wide gaps the limits can be too hopeful by 0.7 eV or more."}, "notes": ["A limit is the Fermi level at which the first of these native defects costs nothing, and says nothing of whether a dopant dissolves or is shallow.", "The remaining notes are on the crystal's structure and ground state.", "In an intermetallic compound, boride, carbide or silicide of a transition metal, the gap in r²SCAN can be too wide as well as too narrow."], "caution": "The crystal's structure or ground state is in some doubt; see the notes after the results.", "values": {"host_band_gap_eV": 0.46, "p_type_limit_above_valence_band_eV": -0.64, "n_type_limit_below_conduction_band_eV": -1.01, "growth_for_these_limits": "the best for each doping"}, "structure": {"cell": {"a": 6.077}, "sites": [["Hf", "4a", 0, 0, 0], ["Ni", "4c", 0.25, 0.25, 0.25], ["Sn", "4b", 0.5, 0.5, 0.5]], "relaxed_in": "r²SCAN", "starting_structure": "a calculated one from the Materials Project"}, "ground_state": {"method": "r²SCAN", "program": "our DFT code", "energy_above_hull_meV_per_atom": 0, "magnetic_order": "none"}, "notes_on_the_results": {"notes": ["The limits are from vacancies of Hf, Ni and Sn; interstitial Hf, Ni and Sn; the antisites Hf on Ni, Hf on Sn, Ni on Hf, Ni on Sn, Sn on Hf and Sn on Ni. Net charges are in brackets, with any spin. The elements' usual charges are no guide here, so each is taken with its electrons paired at growing charges of both signs, up to one that is too great for it, and beyond 4 only as far as its ions' full charges lead. Unpaired electrons are tried where one of those states has a level for them. A listed state needn't be the defect's stable one anywhere in the gap, and at a high charge may include carriers that the host traps beside it. High spins are tried on an added Ni atom, but seldom on those around a defect. A defect that rebuilds its bonds in a way that wasn't calculated may cost less, which would make a limit too hopeful. The supercell has 48 atoms, and its images lie 10.5 Å apart. There, at one mean-value k-point, away from Γ, VASP relaxed 171 defect structures with PBEsol, and then, with r²SCAN, each defect's best at each charge that it held. A relaxation stops, often at its first step in the second functional, once it is predicted to gain under 4 meV more in the first or 8 meV in the second, and that gain is counted. One that runs out of steps may have up to 50 meV left. The size correction (after Kumagai and Oba) uses a static permittivity of 23.", "Aligned by the mean electrostatic potential, HSE06's valence-band top lies 0.07 eV below r²SCAN's, and its conduction-band bottom 0.08 eV below r²SCAN's, whose gap is 0.48 eV with the supercell's settings. These values leave out spin–orbit coupling, which narrows the ground state's gap by 0.07 eV. The chemical potentials are bounded by the crystal's competing phases, calculated in our DFT code with r²SCAN at 0 K. Any lower form of its own formula is ignored.", "p-type limit: −0.64 eV, counted from the valence-band top into the gap, and so inside the band. Only with the Fermi level there would interstitial Ni (2+, spin 1), interstitial Hf (4+) and Sn on Ni (4+) cost nothing. This is in the growth that favours p-type doping most, with chemical potentials, counted from the elements at 0 K, of −0.90 eV for Hf, −0.89 eV for Ni and −0.26 eV for Sn.", "In that growth, with the Fermi level at the valence-band top, the formation energies, in the order in which the donors would pin it, are 1.27 eV for interstitial Ni (2+, spin 1), 2.55 eV for interstitial Hf (4+), 2.55 eV for Sn on Ni (4+), 2.74 eV for interstitial Ni (4+), 2.55 eV for Sn on Ni (3+, spin 1/2), 3.44 eV for Sn on Hf (4+), 3.57 eV for interstitial Sn (4+), 2.83 eV for Sn on Hf (3+, spin 1/2), 4.50 eV for Hf on Sn (4+), 2.36 eV for Sn on Hf (2+, spin 1), 1.25 eV for interstitial Ni (+, spin 1/2), 4.99 eV for Ni on Hf (4+, spin 1), 3.97 eV for Hf on Sn (3+, spin 1/2), 2.71 eV for Sn on Ni (2+), 4.28 eV for Ni on Hf (3+, spin 1/2), 6.89 eV for Hf on Ni (4+), 3.58 eV for Hf on Sn (2+, spin 1), 3.98 eV for Ni on Sn (2+), 4.00 eV for Ni on Hf (2+), 2.07 eV for Sn on Hf (+, spin 1/2), 6.27 eV for Hf on Ni (3+, spin 1/2), 4.37 eV for the Hf vacancy (2+), 4.66 eV for the Sn vacancy (2+), 6.11 eV for Hf on Ni (2+), 3.41 eV for Hf on Sn (+, spin 1/2), 3.90 eV for Ni on Hf (+, spin 5/2), 4.00 eV for Ni on Sn (+, spin 1/2), 4.03 eV for the Hf vacancy (+, spin 1/2) and 4.68 eV for the Sn vacancy (+, spin 1/2). Where a defect costs more at a greater charge, by these energies it never takes that charge with the Fermi level in the gap. Interstitial Ni (2+, spin 1) has 4 Sn at 2.69 Å, 4 Hf at 2.70 Å and 6 Ni at 3.00 Å.", "n-type limit: −1.01 eV, counted from the conduction-band bottom into the gap, and so inside the band. Only with the Fermi level there would the Hf vacancy (4−) and Ni on Sn (4−) cost nothing. This is in the growth that favours n-type doping most, with chemical potentials, counted from the elements at 0 K, of −0.50 eV for Hf, −1.19 eV for Ni and −0.35 eV for Sn, in equilibrium with solid Hf₅Sn₄ from the Materials Project.", "In that growth, with the Fermi level at the conduction-band bottom, the formation energies, in the order in which the acceptors would pin it, are 4.06 eV for the Hf vacancy (4−), 4.06 eV for Ni on Sn (4−), 3.97 eV for the Hf vacancy (3−, spin 1/2), 5.33 eV for the Sn vacancy (4−), 4.01 eV for Ni on Sn (3−, spin 1/2), 5.56 eV for Ni on Hf (4−), 4.93 eV for Ni on Hf (3−, spin 1/2), 3.76 eV for Ni on Sn (2−, spin 1), 3.93 eV for the Hf vacancy (2−, spin 1), 4.75 eV for Ni on Hf (2−, spin 1), 4.79 eV for the Sn vacancy (2−), 6.01 eV for Hf on Ni (2−), 3.77 eV for Ni on Sn (−, spin 3/2), 3.96 eV for the Hf vacancy (−, spin 3/2), 4.67 eV for the Sn vacancy (−, spin 3/2) and 4.79 eV for Ni on Hf (−, spin 1/2). Where a defect costs more at a greater charge, by these energies it never takes that charge with the Fermi level in the gap. Around the Hf vacancy (4−), its 4 nearest Ni (at first 2.63 Å away) move about 0.15 Å outwards, and its 6 nearest Sn (at first 3.04 Å away) move about 0.1 Å inwards.", "The Hf vacancy (4+), the Hf vacancy (3+), the Ni vacancy (2+), the Ni vacancy (+), the Sn vacancy (4+), the Sn vacancy (3+), interstitial Ni (3+), Hf on Sn (6+), Hf on Sn (5+), Ni on Sn (4+), Ni on Sn (3+) and Sn on Hf (5+) are left out, since each doesn't hold that charge here, and takes electrons from the valence band or from distant atoms. Interstitial Hf (2+), interstitial Sn (2+), the Ni vacancy (2−), the Ni vacancy (−), the Sn vacancy (3−), interstitial Hf (2−), interstitial Hf (−), interstitial Ni (2−), interstitial Ni (−), interstitial Sn (2−), interstitial Sn (−), Hf on Ni (4−), Hf on Ni (−), Hf on Ni (3−), Hf on Sn (2−), Hf on Sn (−), Sn on Hf (2−), Sn on Hf (−), Sn on Ni (2−) and Sn on Ni (−) are left out, since each doesn't hold that charge here, and gives electrons to the conduction band or to distant atoms. Whether a defect holds a charge was tested only in PBEsol or r²SCAN, so a state that is left out might be held with the Fermi level between r²SCAN's band edge and HSE06's. The p-type limit lies beyond r²SCAN's own band edge, so such a state could pin the Fermi level sooner. A hole or an electron in a wide orbital that is made of a band's own states is taken to move with that band's edge from r²SCAN to HSE06. The formation energies above include that change, which is 0.28 eV for the Hf vacancy (2+), 0.14 eV for the Hf vacancy (+, spin 1/2), −0.08 eV for the Sn vacancy (+, spin 1/2), 0.28 eV for interstitial Ni (4+), 0.14 eV for Hf on Sn (2+, spin 1), 0.28 eV for Hf on Sn (4+), 0.21 eV for Hf on Sn (3+, spin 1/2), 0.07 eV for Hf on Sn (+, spin 1/2), 0.35 eV for Ni on Hf (4+, spin 1), 0.07 eV for Ni on Hf (3+, spin 1/2), 0.14 eV for Ni on Sn (+, spin 1/2), 0.14 eV for Sn on Hf (2+, spin 1), 0.28 eV for Sn on Hf (4+), 0.21 eV for Sn on Hf (3+, spin 1/2), 0.07 eV for Sn on Hf (+, spin 1/2), −0.16 eV for Sn on Ni (2+), −0.08 eV for Sn on Ni (3+, spin 1/2), 0.07 eV for the Hf vacancy (2−, spin 1), 0.07 eV for the Hf vacancy (3−, spin 1/2), −0.33 eV for the Sn vacancy (2−), −0.49 eV for the Sn vacancy (4−), −0.16 eV for the Sn vacancy (−, spin 3/2), −0.33 eV for Hf on Ni (2−), −0.16 eV for Ni on Hf (4−), −0.08 eV for Ni on Hf (3−, spin 1/2) and −0.33 eV for Ni on Sn (4−). Far inside a band, a charge state that wasn't calculated can form first. So may one that the defect doesn't hold at the band's edge. Such a limit can therefore be too hopeful, by up to about 1 eV.", "The remaining notes are on the crystal's structure and ground state.", "Learned potentials relaxed some other structures of this formula and put them higher, and DFT didn't calculate them, so one may still be lower."]}, "run_times": {"this_property": ["Our DFT code, r²SCAN single point (3 atoms, 6×6×6 k-mesh): 5 s on 4 vCPUs (AMD EPYC).", "Our DFT code, HSE06 single point with band energies (3 atoms, 7×7×7 k-mesh, bands at 2 k-points): 20 s on 16 vCPUs (AMD EPYC).", "Our DFT code, r²SCAN single point with band energies (3 atoms, 7×7×7 k-mesh, bands at 4 k-points): 5 s on 4 vCPUs (AMD EPYC).", "Our DFT code, r²SCAN DFPT Γ-point phonons, permittivity and Born charges with their ground state (3 atoms, 7×7×7 k-mesh, further k-points of its own for the field's response): 38 s on 4 vCPUs (Intel Xeon Platinum 8259CL).", "pydefect, finite-size charge corrections, 235 runs: 1 to 4 s each on 4 vCPUs, summing to 8.2 min.", "Its runs, timed or not, include those on the perfect crystal, and any on an element, but not those behind its hull of competing phases."]}}